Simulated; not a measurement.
{"material": "amorphous SiO₂/largely crystalline HfO₂ with an oxide layer of 75% In and 25% Ho", "family": "dipole layers between amorphous silica and largely crystalline hafnia", "design": {"dopant": "Ho", "codopant": "In", "share": 75}, "added_cations_1e14_per_cm2": {"Ho": 1.81, "In": 5.44}, "method": "Learned potentials made this structure. NEP89 quenched the two films, and PET-MAD relaxed them, and then, with every mass set to 25 u, melted the middle of the stack at 5000 K, held it at 3200 K for 4.5 ps, cooled it to 1400 K in 9 ps and then to 100 K, and relaxed it. r²SCAN in our DFT code at 500 eV (PAW, Γ point, dipole correction) then relaxed it for up to 12 steps, towards 0.12 eV/Å. Atoms tagged 0 stayed where the potentials put them, and those tagged 2 moved as one body. The undoped stacks' and crystalline oxides' values were calculated beforehand in our DFT code, with the same PAW files. A threshold shift is the vacuum step of a blank, which is the same stack with a layer of HfO₂, less this stack's. The learned potential is poor for open 4f shells, so it melted Y in place of Ho, and only the DFT relaxation tells the two apart. There Ho is trivalent, with its 4f electrons held in the core, so their levels are left out of the gap.", "check_against_measurements": "This method missed its check: for six elements, differences between mean shifts were 0.32 V off, where 0.25 was allowed and predicting no change gives 0.44. That supports a large change's direction, and not its size. The other quantities are unchecked. No measured shift was compared for Ho. No measured shift was compared for In.", "limits": "There is no silicon channel, gate metal or fixed charge, and the layer was put at the interface by hand. The potentials have no explicit long-range electrostatics. PET-MAD's energies favour large dipoles more than r²SCAN's do, so it probably exaggerates differences between layers. The slab's free faces can set its gap. The melt's height is fixed by an assumed volume for each oxide, which the added thickness mostly repeats.", "note": "This is one small glass. Its step scatters from glass to glass by 0.6 to 1.2 V, depending on the layer, so only the mean of many is a prediction. A state's shares are as our DFT code divides it among the atoms, and another division would give other shares.", "caution": "Some of these results are doubtful; see the notes after them.", "zero_of_the_shifts": "The blank only adds HfO₂ to HfO₂, which should shift nothing, yet its vacuum step lies 0.26 ± 0.05 V from that of the stack with no layer, for an unknown cause. So the zero of these shifts is unsure by about that much, and those from the blank were mostly more negative than the measured ones. This layer's mean shift is negative from the blank and positive from the stack with no layer, so the calculation doesn't show which way it moves a threshold.", "threshold_shift_of_all_cells_V": {"mean": -0.193, "standard_error": 0.067, "cells": 126, "mean_from_the_stack_with_no_layer": 0.059}, "r2SCAN": {"vacuum_step_hafnia_less_silica_eV": -2.932, "slab_gap_eV": 2.916, "highest_filled_state_shares": {"O": 0.95, "Si": 0.03, "Hf": 0.0, "Ho": 0.0, "In": 0.01}, "lowest_empty_state_shares": {"O": 0.58, "Si": 0.03, "Hf": 0.08, "Ho": 0.02, "In": 0.29}, "threshold_shift_V": 1.656, "largest_force_left_eV_per_angstrom": 0.091, "dopants": {"Ho": {"effective_coordination_number": 4.07, "oxygen_bond_angstrom": 2.19, "share_of_its_oxygens_on_Si": 0.8, "share_of_its_oxygens_on_Hf": 0.2}, "In": {"effective_coordination_number": 4.65, "oxygen_bond_angstrom": 2.113, "share_of_its_oxygens_on_Si": 0.52, "share_of_its_oxygens_on_Hf": 0.43}}, "Si_O_Si_bridges": 39, "oxygens_on_one_Si": 18, "O_O_bonds": 0}, "structure_from_the_learned_potentials": {"cell_angstrom": [10.5, 10.5, 29.0], "elements": "O O O O O O Si O Si Si Si O O O O O Si Si Si O O O O O O Si Si Si O O O Si O O O O Si O O O O Si O O O O Si Si O O Si Si O O Si O O O O O Si Si Si Si O O O Si O O O Si O O Hf O O Hf Hf Hf O O O Hf O O O O Hf O O O Hf O O Hf O O O O Hf O Hf O O Hf O O O O O O Hf Hf Hf O Hf Hf O O O Hf Hf O Hf O O O Hf O Hf O O O O O O O O Hf Hf O O Hf O O Ho O In In In O O In In O O O In Ho O O O O", "tags": "01000110010010111010110110011101111010000110111101110000110000011010101022221112112112212212212122211122122221112211111112221112121121212122221111111111111111111111", "positions_angstrom": [[2.609, 7.785, 8.185], [8.348, 2.564, 17.646], [5.663, 5.964, 8.402], [4.306, 8.141, 6.236], [8.296, 1.01, 6.073], [10.32, 5.665, 11.476], [9.673, 8.364, 13.482], [8.242, 5.737, 7.396], [5.286, 4.387, 8.335], [9.57, 4.248, 11.39], [10.488, 8.053, 6.35], [6.395, 3.799, 7.326], [3.587, 2.862, 11.698], [2.153, 3.563, 5.616], [5.343, 3.689, 9.832], [1.239, 9.776, 9.354], [1.355, 5.855, 10.961], [8.825, 5.439, 5.91], [1.288, 8.198, 8.999], [3.838, 4.085, 7.673], [4.769, 1.122, 10.05], [10.312, 0.751, 10.975], [0.274, 1.742, 5.906], [5.208, 4.986, 14.09], [3.485, 7.808, 13.29], [6.728, 1.001, 6.403], [0.624, 3.317, 6.15], [0.006, 6.179, 15.258], [7.807, 6.87, 9.635], [6.018, 7.639, 12.316], [6.477, 1.127, 8.031], [5.789, 0.194, 9.191], [0.834, 8.705, 13.77], [6.844, 10.033, 10.195], [6.046, 2.236, 12.124], [6.797, 8.0, 7.42], [0.723, 3.486, 9.246], [1.538, 8.068, 5.832], [9.853, 0.628, 8.101], [2.889, 5.972, 6.161], [6.051, 10.086, 5.979], [10.402, 1.509, 12.424], [1.304, 1.975, 9.384], [4.785, 4.361, 5.256], [5.36, 9.737, 13.881], [1.642, 4.661, 9.868], [2.196, 7.823, 14.285], [0.371, 0.635, 9.43], [9.567, 6.902, 5.612], [9.724, 3.612, 9.901], [5.097, 8.152, 13.476], [5.385, 5.879, 15.424], [9.976, 4.324, 5.581], [4.895, 9.647, 8.301], [7.15, 6.618, 8.214], [6.222, 2.207, 5.419], [6.807, 5.535, 16.262], [1.385, 7.345, 10.362], [7.487, 4.775, 5.147], [0.604, 3.731, 7.705], [3.409, 4.463, 6.139], [5.507, 8.925, 6.982], [6.265, 3.812, 5.705], [4.931, 2.483, 10.896], [2.31, 5.533, 12.193], [0.049, 7.833, 8.002], [8.123, 4.437, 11.948], [2.859, 7.511, 6.601], [1.235, 1.306, 13.398], [9.984, 9.557, 6.001], [9.244, 8.493, 11.98], [9.77, 0.587, 6.494], [8.804, 3.647, 21.839], [1.811, 8.898, 21.846], [7.054, 10.312, 22.324], [3.554, 1.252, 23.853], [0.065, 4.822, 20.15], [6.924, 0.978, 18.214], [1.753, 3.384, 19.66], [5.306, 2.399, 23.427], [5.067, 7.276, 18.509], [1.79, 4.764, 18.122], [3.559, 8.943, 23.804], [8.675, 8.831, 19.693], [1.851, 10.091, 18.269], [1.807, 6.176, 22.036], [7.057, 6.502, 23.848], [5.171, 10.027, 18.024], [7.056, 5.062, 22.323], [1.806, 3.648, 21.842], [8.803, 5.104, 18.168], [5.309, 3.645, 21.84], [3.555, 10.311, 22.327], [4.047, 5.74, 16.305], [8.806, 8.896, 21.842], [6.944, 6.211, 18.58], [0.057, 6.502, 23.85], [5.304, 0.924, 22.038], [7.056, 1.253, 23.849], [2.192, 7.18, 18.758], [0.282, 6.098, 18.475], [10.341, 7.638, 19.657], [8.805, 2.399, 23.424], [3.557, 3.694, 23.798], [9.021, 1.275, 13.153], [1.808, 7.647, 23.428], [1.806, 0.926, 22.038], [0.055, 1.254, 23.851], [3.558, 6.5, 23.849], [7.097, 2.302, 19.863], [8.064, 7.929, 17.852], [3.528, 4.798, 20.131], [0.056, 10.313, 22.327], [3.556, 5.062, 22.322], [5.371, 8.843, 19.724], [0.11, 3.187, 12.24], [5.266, 3.333, 19.739], [3.624, 5.796, 18.247], [7.148, 4.882, 20.192], [10.463, 6.952, 16.679], [3.432, 0.832, 15.918], [5.307, 7.648, 23.424], [1.806, 2.399, 23.426], [0.055, 8.944, 23.802], [1.705, 8.822, 19.768], [5.328, 2.149, 18.004], [8.787, 10.403, 18.32], [8.806, 0.923, 22.036], [0.215, 0.787, 18.336], [5.304, 8.896, 21.839], [8.234, 4.002, 16.238], [6.939, 10.153, 20.039], [5.307, 6.174, 22.034], [10.373, 2.319, 19.716], [7.053, 8.945, 23.799], [3.562, 9.62, 20.23], [7.056, 3.696, 23.8], [7.076, 7.566, 20.1], [0.053, 3.695, 23.797], [0.056, 5.063, 22.324], [8.807, 7.648, 23.427], [8.807, 6.175, 22.036], [0.052, 10.097, 20.157], [8.737, 3.539, 19.664], [1.644, 2.169, 17.97], [1.559, 6.354, 14.7], [2.301, 3.641, 13.031], [9.974, 4.651, 15.462], [6.619, 3.949, 13.098], [1.596, 0.124, 15.125], [8.72, 9.313, 16.411], [7.37, 2.942, 14.823], [5.485, 7.496, 14.999], [4.801, 9.71, 15.927], [3.472, 1.081, 18.024], [9.518, 6.891, 14.189], [3.493, 2.249, 19.846], [6.957, 0.162, 16.181], [7.47, 8.274, 10.986], [7.192, 0.759, 13.933], [10.444, 0.164, 16.364], [5.434, 4.774, 18.374], [8.688, 9.332, 14.376], [2.704, 8.781, 15.51]]}, "structure_after_r2SCAN": {"cell_angstrom": [10.5, 10.5, 29.0], "elements": "O O O O O O Si O Si Si Si O O O O O Si Si Si O O O O O O Si Si Si O O O Si O O O O Si O O O O Si O O O O Si Si O O Si Si O O Si O O O O O Si Si Si Si O O O Si O O O Si O O Hf O O Hf Hf Hf O O O Hf O O O O Hf O O O Hf O O Hf O O O O Hf O Hf O O Hf O O O O O O Hf Hf Hf O Hf Hf O O O Hf Hf O Hf O O O Hf O Hf O O O O O O O O Hf Hf O O Hf O O Ho O In In In O O In In O O O In Ho O O O O", "tags": "01000110010010111010110110011101111010000110111101110000110000011010101022221112112112212212212122211122122221112211111112221112121121212122221111111111111111111111", "positions_angstrom": [[2.609, 7.785, 8.185], [7.748, 2.743, 17.326], [5.663, 5.964, 8.402], [4.306, 8.141, 6.236], [8.296, 1.01, 6.073], [10.099, 5.772, 11.338], [9.201, 8.551, 13.171], [8.242, 5.737, 7.396], [5.286, 4.387, 8.335], [9.342, 4.36, 11.25], [10.488, 8.053, 6.35], [6.395, 3.799, 7.326], [3.334, 2.901, 11.548], [2.153, 3.563, 5.616], [5.27, 3.758, 9.854], [1.209, 9.793, 9.392], [1.183, 5.884, 10.968], [8.825, 5.439, 5.91], [1.282, 8.213, 9.004], [3.838, 4.085, 7.673], [4.503, 1.235, 9.811], [10.102, 0.811, 10.898], [0.274, 1.742, 5.906], [4.662, 4.932, 13.773], [2.935, 8.013, 13.02], [6.728, 1.001, 6.403], [0.624, 3.317, 6.15], [-0.574, 6.412, 14.948], [7.758, 6.888, 9.652], [5.476, 7.686, 11.983], [6.477, 1.127, 8.031], [5.653, 0.292, 9.161], [0.319, 8.928, 13.586], [6.552, 10.236, 10.369], [5.764, 2.248, 11.979], [6.797, 8.0, 7.42], [0.62, 3.51, 9.25], [1.538, 8.068, 5.832], [9.853, 0.628, 8.101], [2.889, 5.972, 6.161], [6.051, 10.086, 5.979], [10.108, 1.643, 12.295], [1.22, 2.012, 9.451], [4.785, 4.361, 5.256], [4.9, 9.832, 13.538], [1.509, 4.693, 9.894], [1.689, 8.031, 14.06], [0.321, 0.647, 9.434], [9.567, 6.902, 5.612], [9.577, 3.67, 9.794], [4.578, 8.256, 13.148], [4.772, 5.936, 15.04], [9.976, 4.324, 5.581], [4.895, 9.647, 8.301], [7.15, 6.618, 8.214], [6.222, 2.207, 5.419], [6.16, 5.619, 15.94], [1.359, 7.369, 10.376], [7.487, 4.775, 5.147], [0.604, 3.731, 7.705], [3.409, 4.463, 6.139], [5.507, 8.925, 6.982], [6.265, 3.812, 5.705], [4.664, 2.515, 10.755], [2.007, 5.5, 12.276], [0.049, 7.833, 8.002], [7.87, 4.51, 11.767], [2.859, 7.511, 6.601], [0.945, 1.444, 13.25], [9.984, 9.557, 6.001], [8.906, 8.72, 11.652], [9.77, 0.587, 6.494], [8.036, 3.877, 21.447], [1.043, 9.128, 21.454], [6.286, 10.542, 21.932], [2.786, 1.482, 23.461], [-0.664, 5.076, 19.773], [6.229, 1.189, 17.845], [1.022, 3.636, 19.264], [4.538, 2.629, 23.035], [4.304, 7.49, 18.132], [1.039, 5.001, 17.706], [2.792, 9.174, 23.412], [7.913, 9.034, 19.316], [1.098, 10.334, 17.874], [1.039, 6.406, 21.644], [6.289, 6.733, 23.456], [4.513, 10.246, 17.644], [6.288, 5.292, 21.931], [1.039, 3.879, 21.45], [8.082, 5.331, 17.831], [4.541, 3.875, 21.448], [2.787, 10.541, 21.936], [3.407, 5.841, 15.895], [8.038, 9.126, 21.45], [6.192, 6.418, 18.197], [-0.711, 6.733, 23.459], [4.536, 1.155, 21.647], [6.288, 1.484, 23.457], [1.446, 7.407, 18.386], [-0.451, 6.344, 18.098], [9.595, 7.889, 19.267], [8.037, 2.63, 23.032], [2.789, 3.924, 23.406], [8.736, 1.391, 13.031], [1.04, 7.878, 23.036], [1.038, 1.156, 21.646], [-0.713, 1.484, 23.459], [2.79, 6.731, 23.457], [6.382, 2.532, 19.488], [7.288, 8.129, 17.488], [2.759, 5.041, 19.729], [-0.712, 10.543, 21.935], [2.788, 5.292, 21.931], [4.622, 9.065, 19.325], [-0.157, 3.311, 12.154], [4.547, 3.558, 19.353], [2.883, 6.022, 17.813], [6.384, 5.097, 19.81], [9.708, 7.267, 16.325], [2.816, 1.098, 15.604], [4.539, 7.878, 23.032], [1.038, 2.629, 23.034], [-0.713, 9.174, 23.41], [0.954, 9.062, 19.367], [4.63, 2.362, 17.651], [8.056, 10.581, 17.957], [8.038, 1.153, 21.644], [-0.548, 1.044, 17.975], [4.536, 9.127, 21.448], [7.664, 4.18, 15.901], [6.192, 10.379, 19.677], [4.539, 6.404, 21.642], [9.656, 2.568, 19.382], [6.286, 9.175, 23.407], [2.812, 9.873, 19.825], [6.288, 3.926, 23.409], [6.311, 7.783, 19.729], [-0.715, 3.926, 23.406], [-0.712, 5.294, 21.932], [8.039, 7.878, 23.036], [8.039, 6.405, 21.645], [-0.689, 10.343, 19.778], [8.015, 3.766, 19.295], [0.914, 2.4, 17.604], [1.007, 6.619, 14.546], [2.096, 3.571, 12.976], [9.409, 4.894, 15.231], [6.223, 4.126, 12.745], [0.987, 0.261, 14.954], [8.04, 9.463, 16.045], [6.914, 3.091, 14.488], [4.95, 7.517, 14.611], [4.233, 10.031, 15.51], [2.764, 1.289, 17.69], [9.01, 7.042, 13.782], [2.76, 2.489, 19.473], [6.33, 0.393, 15.804], [7.072, 8.33, 10.823], [6.786, 0.913, 13.51], [9.732, 0.353, 16.03], [4.673, 4.996, 18.006], [8.102, 9.436, 14.022], [2.228, 8.982, 15.282]]}, "notes_on_the_results": {"known_limit": "Where our DFT code holds a lanthanide's 4f shell in the core, it uses pslibrary's PAW files with an added f projector. That projector was set by agreement with VASP, so a repeat in VASP isn't wholly independent. "}, "run_times": ["melt and quench of 2 cells with the learned potential PET-MAD, 64 runs (164 atoms): 1,989 to 6,169 s each on 4 vCPUs (AMD EPYC, Intel Xeon).", "r²SCAN relaxation in our DFT code, 128 runs (164 atoms): 141 to 1,187 s each on 16 vCPUs (AMD EPYC, Intel Xeon).", "HSE06 single point in our DFT code, 4 runs (164 atoms): 423 to 1,317 s each on 16 vCPUs (AMD EPYC, Intel Xeon)."]}